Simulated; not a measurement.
{"formula": "Sc6Cu5Ga", "space_group": "Cmmm", "property": "plasma frequency and Fermi velocity", "method": {"name": "r²SCAN", "program": "The DFT code and BoltzTraP2 26.3.1", "known_error": "In our tests on 28 metals, its plasma frequencies missed the measured ones by 13% in the median and were mostly too high, most of all in the magnets Fe and FeSn, at 1.7 and 2.6 times the measured."}, "notes": ["BoltzTraP2 interpolated the bands from 8961 irreducible k-points. The sums over the Fermi surface are at 300 K, without spin–orbit coupling. The plasma frequency is Drude's, unscreened. All electrons are taken to have one mean free path λ, which isn't calculated. Correlations that make electrons heavier are left out."], "structure": {"cell": {"a": 4.582, "b": 13.786, "c": 6.562}, "sites": [["Sc", "4k", 0, 0, 0.2421], ["Sc", "8n", 0, 0.3309, 0.2461], ["Cu", "2b", 0.5, 0, 0], ["Cu", "4i", 0, 0.1668, 0], ["Cu", "4j", 0, 0.162, 0.5], ["Ga", "2c", 0.5, 0, 0.5]], "relaxed_in": "r²SCAN", "starting_structure": "a calculated one from the Alexandria database"}, "values": {"plasma_frequency_eV": 3.88, "rms_fermi_velocity_1e5_m_per_s": 4.04, "resistivity_times_mean_free_path_1e-16_ohm_m2": 14.0, "lowest_plasma_frequency_eV": 3.79, "highest_plasma_frequency_eV": 3.97, "resistivity_times_mean_free_path_along_best_axis_1e-16_ohm_m2": 13.2, "resistivity_times_mean_free_path_along_worst_axis_1e-16_ohm_m2": 14.9}, "ground_state": {"method": "r²SCAN", "program": "dft", "energy_above_hull_meV_per_atom": 2, "magnetic_order": "none"}, "notes_on_the_results": {"notes": ["The plasma frequency is 3.97 eV along a, 3.87 along b and 3.79 along c, with a root mean square of 3.88. On their own k-mesh, these sums have 0.61 states per eV and atom at the Fermi level.", "The resistivity times λ is 13.2 × 10⁻¹⁶ Ω m² along a, 14.0 along b and 14.9 along c, with a harmonic mean of 14.0."]}, "run_times": {"this_property": ["r²SCAN single point with band energies, 24 runs (12 atoms, 192 k-points): from 12 s (bands at 72 k-points) to 52 s (bands at 320 k-points) on 16 vCPUs (AMD EPYC), summing to 11 min.", "BoltzTraP2, band interpolation and Boltzmann transport, 4 runs (12 atoms, 9 bands): from 3 s (72 irreducible k-points) to 9 s (1,134 irreducible k-points) on 4 vCPUs (AMD EPYC), summing to 20 s.", "BoltzTraP2, band interpolation and Boltzmann transport, 2 runs (12 atoms, 9 bands): 32 s (3,210 irreducible k-points) and 7.0 min (8,961 irreducible k-points) on 32 vCPUs (AMD EPYC).", "Together these used 6.9 vCPU-hours."]}}